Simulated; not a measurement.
{"formula": "BiScS3", "space_group": "P2_1/m", "property": "refractive index and optical absorption", "method": {"name": "r²SCAN with spin–orbit coupling, by independent particles, with the shift that would give HSE06's gap without the coupling, and without excitons, local fields or phonons", "program": "dft", "known_error": "In our tests it missed 15 measured gaps of compounds of Tl, Pb or Bi by 0.4 eV on average, mostly too low, and eight refractive indices were 4% too high."}, "notes": ["Each transition is smeared by 0.1 eV, which limits how well an onset is placed.", "The remaining notes are on the crystal's structure and ground state.", "Without spin–orbit coupling, the gap in r²SCAN+rVV10 of a compound of Pb, Bi or Po can be far wider than the real one, as it is in PbTe and Bi₂Te₃.", "With spin–orbit coupling a gap in r²SCAN+rVV10 is usually too narrow, so it needn't be nearer the real one than the gap without."], "caution": "Some of these results are doubtful; see the notes after them.", "values": {"refractive_index_at_long_wavelengths": 2.92, "electronic_permittivity": 8.54, "refractive_index_at_589_nm": 3.34, "refractive_index_at_589_nm_by_polarisation": {"at 25° from a": 3.06, "along b": 3.41, "at 40° from c": 3.54}, "birefringence_at_long_wavelengths": 0.297, "birefringence_at_589_nm": 0.48, "abbe_number": null, "onset_of_direct_absorption_at_1_per_μm_eV": 1.83, "onset_above_band_gap_eV": 0.32, "onset_of_direct_absorption_at_10_per_μm_eV": 2.61, "direct_absorption_at_589_nm_per_μm": 8.9, "efficiency_of_an_ideal_solar_cell_0.5_μm_thick_by_direct_absorption_percent": 20.6}, "structure": {"cell": {"a": 6.359, "b": 3.829, "c": 10.659, "beta": 104.26}, "sites": [["Bi", "2e", 0.1297, 0.25, 0.1606], ["Sc", "2e", 0.2619, 0.25, 0.5169], ["S", "2e", 0.5169, 0.25, 0.3563], ["S", "2e", 0.7254, 0.25, 0.9665], ["S", "2e", 0.9553, 0.25, 0.63]], "relaxed_in": "r²SCAN+rVV10", "starting_structure": "a calculated one from the Alexandria database"}, "ground_state": {"method": "r²SCAN+rVV10", "program": "dft", "energy_above_hull_meV_per_atom": 50, "magnetic_order": "none"}, "notes_on_the_results": {"notes": ["Every transition is moved up by 0.48 eV, which without the coupling would make the least direct gap 2.07 eV, as in HSE06. The coupling narrows r²SCAN's least direct gap by 0.24 eV, to 1.35 eV, which the shift makes 1.83 eV. It narrows r²SCAN's band gap by 0.30 eV, and the same change turns the 1.81 eV in HSE06 into 1.51 eV.", "All polarisations reach 1 per μm together, at 1.83 eV.", "Up to 9 eV, the mean ε₂, smoothed, has a peak of 13 at 3.8 eV.", "Light of 589 nm lies above the direct gap, so the index there is the real part of a complex one, which we haven't tested and which can change fast with the wavelength. The mean index rises by 0.0319 from 656 to 486 nm, for an Abbe number of 73.3, which doesn't count, since the crystal absorbs at or near those wavelengths.", "Sunlight (AM1.5G) offers 28.6 mA/cm² above the band gap of 1.51 eV, of which a film 500 nm thick on a mirror, with no reflection at its front, absorbs 18.7. With only the radiative loss of a perfect absorber with that gap, a film's efficiency would be 20.6%. That counts only direct absorption. With so indirect a gap a real film also absorbs with a phonon's help, as silicon does, and could be far more efficient.", "Without the coupling, by the same functional and shift, absorption would reach 1 per μm at 2.27 eV, which is 0.46 eV above its band gap of 1.81 eV; the spread between polarisations would be 0.30 eV; at 589 nm the absorption would be 0.10 per μm and the index 3.19; a film's efficiency would be 13.9%.", "HSE06's own gap with the coupling is 1.40 eV, where this spectrum takes 1.51."]}, "run_times": {"this_property": ["r²SCAN single point, 2 runs (10 atoms): 7 s (36 k-points) and 18 s (150 k-points) on 4 vCPUs (Intel Xeon).", "r²SCAN single point with band energies (10 atoms, 36 k-points, bands at 101 k-points): 6 s on 16 vCPUs (AMD EPYC).", "r²SCAN single point with band energies, 2 runs (10 atoms, 36 k-points): 5 s (bands at 10 k-points) and 6 s (bands at 24 k-points) on 4 vCPUs (AMD EPYC).", "HSE06 single point with band energies (10 atoms, 60 k-points, bands at 1 k-point): 68 s on 16 vCPUs (AMD EPYC).", "r²SCAN+SOC single point with band energies (10 atoms, 36 k-points, with a search for the band edges): 3.8 min on 16 vCPUs (AMD EPYC).", "r²SCAN+SOC single point with independent-particle optics (10 atoms, 60 k-points, 480-point k-mesh for the optics, 114 empty bands): 6.9 min on 16 vCPUs (AMD EPYC).", "r²SCAN single point with independent-particle optics (10 atoms, 60 k-points, 480-point k-mesh for the optics, 57 empty bands): 33 s on 16 vCPUs (AMD EPYC).", "r²SCAN single point with independent-particle optics (10 atoms, 60 k-points, 57 empty bands): 8.3 min on 4 vCPUs (Intel Xeon).", "Together these used 3.9 vCPU-hours."]}}